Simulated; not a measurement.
{"formula": "GdAsS", "space_group": "Pnma", "property": "Mössbauer parameters", "of": {"nucleus": "155Gd"}, "method": {"name": "r²SCAN", "program": "dft", "known_error": "These runs use the DFT code's usual PAW data, as the ground state did."}, "notes": ["The parameters are for atoms at rest. Velocities are for the γ ray of 86.5 keV. The coupling is eQVzz, for the ground level's tabulated quadrupole moment Q of +1270 mb (Stone, IAEA, INDC(NDS)-0833, 2021).", "The isomer shift is against a source in SmPd₃, from the density at the nucleus by a straight line that is fitted to the measured shifts of 17 sites. Thirteen of those sites are in closely related silicides, and none is in an oxide. In our tests on three metals, Vzz was 0.4 to 1.6 times the measured one.", "Spin–orbit coupling is left out, which can move the gradients at and beside Gd. In our tests it moved some heavy elements' by next to nothing, and Bi's in Bi₂Se₃ by over half.", "The gradients are those of the magnetic state, whose order, uneven filling of the orbitals or slight distortion can give a site a gradient or an asymmetry that the structure's symmetry forbids.", "The remaining notes are on the crystal's structure and ground state.", "r²SCAN can choose the wrong magnetic order in a metal."], "caution": "The crystal's structure or ground state is in some doubt; see the notes after the results.", "values": {"sites": {"Gd": {"isomer_shift_mm_per_s": 0.6, "quadrupole_coupling_mm_per_s": 1.63, "Vzz_1e21_V_per_m2": 3.7, "asymmetry": 0.46, "Vzz_axis": "towards a neighbouring S"}}}, "structure": {"cell": {"a": 17.126, "b": 3.844, "c": 3.894}, "sites": [["Gd", "4c", 0.1459, 0.25, 0.2344], ["As", "4c", 0.0018, 0.25, 0.7114], ["S", "4c", 0.3134, 0.25, 0.2371]], "relaxed_in": "r²SCAN", "starting_structure": "a calculated one from the Materials Project"}, "ground_state": {"method": "r²SCAN", "program": "dft", "energy_above_hull_meV_per_atom": 0, "magnetic_order": "antiferromagnetic"}, "notes_on_the_results": {"notes": ["No hyperfine field is given, since in our tests at Eu and Gd its contact part was 3 to 8 times the whole measured field.", "The remaining notes are on the crystal's structure and ground state.", "In rougher runs, whose k-points may differ, another magnetic order has nearly the lowest one's energy, and a gap in r²SCAN that is about 0.6 eV wider.", "The ground state's bands, in r²SCAN, touch or overlap only slightly, and that functional can close a real gap."]}, "run_times": {"this_property": ["r²SCAN single point with electric field gradients (24 atoms, 390 k-points, spin-polarised): 7.1 min on 16 vCPUs (Intel Xeon).", "r²SCAN single point with electric field gradients on a coarser k-mesh as a check (24 atoms, 180 k-points, spin-polarised): 88 s on 16 vCPUs (Intel Xeon).", "Together these used 2.3 vCPU-hours."]}}